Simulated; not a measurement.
{"film": "amorphous In–Ga–Zn oxide (In:Ga:Zn = 2:1:3)", "defect": "an oxygen vacancy", "series": "Oxygen vacancies in amorphous In–Ga–Zn oxide (In:Ga:Zn = 2:1:3), from site to site", "method": "Plane-wave PAW DFT in our DFT code, at the one k-point (¼, ¼, ¼) and at the film's own fixed lattice. r²SCAN found the structures, with the middle of a smooth cutoff at 330 eV in the searches and then at 540 eV. HSE06, DD-PBE0 and HISS are single points at those structures, at 510 eV. DD-PBE0 has 1/ε∞ = 0.26 of exact exchange, by the film's calculated ε∞, and HISS is a double range-separated hybrid. An even number of electrons was relaxed without spin, and then tested for a lower magnetic state in r²SCAN, but in the hybrids only at saddles with a narrow gap. \"HSE06, relaxed\" is no single point, but has each structure converged again in HSE06. At each charge DFT relaxed starting structures about the site, and for a full shell that stayed there a learned potential proposed more. The lowest form at the site was taken, which needn't be the lowest in the cell. Where hops were searched, it then settled, step by step, into any lower minimum that it reaches with its electrons kept, either over less than 0.2 eV or, if that minimum is no hop away, by a way no higher than its lowest hop. Values are for the settled form unless they say otherwise. A vacancy lies at that O site of the perfect film which is left over when all O are matched to those by the least movement, so it can move while trapped electrons stay on some of the same metals. An ionised one often settles at another site, and its main level then includes that move. Annealing, which wasn't done, would let an ionised one find lower sites and the glass close up further about it, and so raise its levels. A formation energy has the Fermi level at the conduction edge, counts O from ½O₂ and H from ½H₂ at rest, and has Kumagai and Oba's correction for a charge's images. A level (q/q′) is the Fermi level at which those charges tie. Levels are counted from the same method's conduction edge in the perfect cell, with its atoms at rest, so a negative one is in the gap and a positive one in the band. That edge is at Γ, from a 2×2×2 mesh. Electrons that spread over more than a quarter of the atoms are the band's, and give no value. Atoms' shares and charges, lengths and harmonic wavenumbers are r²SCAN's. A free energy adds the ideal gas and three modes for each atom that comes or goes, and no other change in the film's vibrations or edges. To see whether the glass itself had relaxed, each full shell's form was undone, with any missing O put back in the best of up to 25 holes. A form one hop away wasn't, and may include such a gain. It's the end of one of the lowest few hops, and others may end lower. In, Ga and Zn count as bonded to O within 2.65, 2.35 and 2.5 Å, and to H within 2.45, 2.2 and 2.25. A bond to O is broken or made if it passes that by 0.15 Å on both sides. Coordinates are in Å from the O, the vacant site, the H or the middle of two H.", "film's_making": "The film is modelled by 7 cubic, periodic and stoichiometric cells of 162 atoms, with no surface and no hydrogen of their own. A learned potential cooled each from a melt, at 10 K/ps from 1,900 to 700 K, at no pressure. 3 more of this film's cells were dropped for beginning to crystallise. r²SCAN relaxed the cells to zero pressure, though a cube keeps a shear stress of about 1 GPa, and aged them: it put a vacancy (neutral, and +2) or a proton at each O, or a hydride beside each metal atom, relaxed, undid that and relaxed again, and kept any form that was over 0.04 eV lower with no O–O or metal–metal bond. A wider search can still find lower ones. A sputtered or ALD film isn't made so, and its structure may differ.", "known_errors": "At 34 sites r²SCAN's search was repeated with twice the effort and another seed. Of their 60 forms, 49 kept their energy within 0.05 eV. Seven came out lower, by up to 0.4 eV (about 30% of r²SCAN's gap), and four higher, by up to 0.75. Forms in five compositions were relaxed again in cells eight times as large, in r²SCAN at the lower cutoff and with no new search. Some bare vacancies then gave their electrons to the band, and fell by 0.4 to 1.5 eV (30% of r²SCAN's gap or more), so the small cell can hold forms that a film wouldn't. They were all three neutral ones whose filled level lay within 0.3 eV of the conduction edge, three of 13 from there to 0.7, and seven of nine at +1 within 0.6, but none of 13 deeper forms. With electrons kept at the defect, 39 levels moved by 0.05 eV (root mean square; 4% of that gap), and 81 formation energies by 0.06, but 20 others, in which more than five atoms move over 0.5 Å, by 0.18 (15%). At the same structures, 16 r²SCAN levels differed in VASP by 0.04 eV, and 40 formation energies by 0.07 (root mean squares; 3 and 5% of the gap). From each method's conduction edge, 29 levels lay on average 0.57 eV higher in r²SCAN than in the RPA with G₀W₀'s edge, and 0.40 higher in HSE06 (19 and 14% of G₀W₀'s gap). DD-PBE0's and HISS's differed from the RPA's by 2 and 5% of it (root mean squares), though their gaps are 17% wider. Where the ionised vacancy barely stays at its site, how far it settles depends on the search. ", "lab_check": "We found no measured thermodynamic level or formation energy of this defect in an amorphous film, so those and their trends with composition are unchecked. In crystalline ZnO, each method makes the vacancy deep, with no stable +1 charge, as is observed. Its filled level's depth there was 32% (1.0 eV) less than its absorption peak's energy in HSE06, which misses our bar of 0.8 eV, and 9 to 11% less in DD-PBE0 and HISS. With no bar set, 53 neutral vacancies' filled levels in amorphous InGaZnO₄ were compared with the mean optical depths of states in two sorts of transistor, which were put down to vacancies only by comparison with DFT. On average HSE06's were 17 and 31% too shallow, DD-PBE0's 36 and 13% too deep, and HISS's within 15%. HSE06's gap of amorphous InGaZnO₄ is 21% under measured ones, and DD-PBE0's and HISS's are 8 to 9% over.", "cell": {"atoms": "In24 Ga12 Zn36 O90", "side_Å": 12.63, "film's_density_g/cm³": 6.06}, "site": "cell 2, site 155 (InGaZn2), an O that was chosen at random, apart from its cell's others", "that_O_in_the_perfect_film": {"its_metals_(and_how_many_O_each_has)": "Ga at 1.86 Å (4 O), Zn at 1.99 Å (4 O), Zn at 2.07 Å (4 O), In at 2.24 Å (6 O)", "Bader_charge_e": -1.3, "electron's_potential_energy_over_the_mean_at_O_eV": -0.7, "atoms_within_3.5_Å_xyz": "O 0.00 0.00 0.00; Ga 0.72 0.69 -1.58; Zn -0.11 1.19 1.59; Zn -1.89 -0.48 -0.69; In 1.11 -1.63 1.07; O 0.79 -0.30 2.76; O 0.68 2.53 -1.43; O 2.56 0.47 -1.49; O -0.90 -2.40 1.60; O -2.25 1.15 -1.69; O 1.03 -2.91 -0.50; O -1.73 -2.16 -1.59; O 0.17 0.12 -3.23; O -2.09 1.61 1.96; O -3.26 -0.91 0.62; Zn -1.29 2.96 -1.19; O 1.16 2.57 2.03"}, "cell's_gap_eV": {"r²SCAN": 1.14, "HSE06": 2.24, "DD-PBE0": 3.03, "HISS": 3.15, "HSE06, relaxed": 2.3}, "calculated_static_permittivity_in_the_correction": 14.4, "charges": [{"charge": "+2", "starting_structures": "23, of which 23 went to another place or bonding", "has_settled_at_another_O_site": {"its_metals_(and_how_many_O_each_has)": "Zn at 1.90 Å (4 O), Zn at 1.99 Å (5 O), In at 2.18 Å (5 O), Ga at 2.19 Å (5 O)", "Bader_charge_e": -1.29, "electron's_potential_energy_over_the_mean_at_O_eV": 0.5}, "from_the_chosen_site_Å": 4.91, "film's_change": {"furthest_move": "O by 2.97 Å", "move_over_0.5_Å": "3 O and 1 Ga", "bonds_broken": "2 In–O, 2 Ga–O and 3 Zn–O", "bonds_made": "2 In–O, 2 Ga–O and 3 Zn–O"}, "atoms_within_3.5_Å_xyz": "Zn -1.62 0.23 1.31; Zn 0.86 1.86 0.53; O 0.88 1.42 -1.34; In 1.55 -1.64 0.68; O -0.21 1.36 2.06; Ga 1.24 -0.21 -2.24; O -0.36 -2.57 0.20; O -2.59 -0.52 -0.24; O 2.58 0.68 0.96; O 2.17 -1.41 -1.19; In -1.76 -1.91 -1.48; O 0.71 -1.47 2.52; O -0.16 -1.47 -2.69", "formation_energy_eV": {"r²SCAN": 1.63, "HSE06": 1.8, "DD-PBE0": 2.51, "HISS": 2.84, "HSE06, relaxed": 1.85}, "of_which_the_images'_correction_in_r²SCAN_eV": 0.36}, {"charge": "+1", "starting_structures": "7, of which 6 gave electrons to the conduction band", "trapped_electrons": {"of_the_highest_filled_level": "Ga with 3 O has 26% (and gains 0.51 e), Zn with 3 O has 7% (and gains 0.10 e), Zn with 3 O has 7% (and gains 0.11 e)", "closest_of_those_metals": "Ga–Zn at 3.02 Å, against 2.99 in the perfect film"}, "film's_change": {"furthest_move": "In by 0.25 Å"}, "trapped_electrons'_Kohn–Sham_level_eV": {"r²SCAN": -0.86, "HSE06": -1.47, "DD-PBE0": -2.21, "HISS": -2.1, "HSE06, relaxed": -1.38}, "formation_energy_eV": {"r²SCAN": 5.0, "HSE06": 5.13, "DD-PBE0": 5.51, "HISS": 6.0, "HSE06, relaxed": 5.12}, "of_which_the_images'_correction_in_r²SCAN_eV": 0.11}, {"charge": "0", "starting_structures": "35, of which 9 gave electrons to the conduction band", "trapped_electrons": {"of_the_highest_filled_level": "In with 4 O has 23% (and gains 0.78 e), Zn with 3 O has 12% (and gains 0.25 e)", "closest_of_those_metals": "In–Zn at 2.80 Å, against 3.12 in the perfect film"}, "film's_change": {"furthest_move": "O by 1.59 Å", "move_over_0.5_Å": "7 O, 1 Ga, 1 Zn and 1 In", "bonds_broken": "4 In–O, 2 Ga–O and 2 Zn–O", "bonds_made": "2 In–O, 3 Ga–O and 3 Zn–O"}, "atoms_within_3.5_Å_xyz": "O -1.01 1.15 -0.76; Zn -0.34 1.21 1.16; In 1.27 -1.02 0.63; Ga 0.55 0.83 -1.74; O -0.84 -1.77 -1.33; Zn -2.15 -0.44 -0.95; O 2.29 0.25 -1.29; O -1.11 -2.46 1.62; O 0.96 2.50 1.79; O 1.01 2.63 -1.67; O -2.19 1.61 1.95; O 1.34 -3.07 -0.05; O 0.18 0.18 -3.41; O 1.47 -0.83 3.00", "trapped_electrons'_Kohn–Sham_level_eV": {"r²SCAN": -0.26, "HSE06": -0.75, "DD-PBE0": -1.45, "HISS": -1.16, "HSE06, relaxed": -0.96}, "formation_energy_eV": {"r²SCAN": 3.4, "HSE06": 3.22, "DD-PBE0": 3.27, "HISS": 3.73, "HSE06, relaxed": 3.13}}], "level_(+2/0)_from_the_conduction_edge_eV": {"r²SCAN": 0.88, "HSE06": 0.71, "DD-PBE0": 0.38, "HISS": 0.45, "HSE06, relaxed": 0.64}, "stable_charge_at_the_conduction_edge,_before_any_hop": {"r²SCAN": "+2", "HSE06": "+2", "DD-PBE0": "+2", "HISS": "+2", "HSE06, relaxed": "+2"}, "those_methods_agree_on_it": true, "notes": ["At charge +1, the form given is a separate and much higher structure, and not the lowest charge's form with one electron fewer, so no level is taken from it.", "At charge 0, in r²SCAN, the highest filled level lies over the conduction edge or within 0.3 eV of it, so in a larger cell the band may take its electrons.", "At charge 0, the film doesn't go back once the defect is undone, but in r²SCAN stays 0.26 eV over where it began."], "note_on_the_runs": "A run of rough relaxations has up to four, with the time of all and the steps of the longest.", "run_times": ["rough r²SCAN relaxations of a search, in our DFT code, 25 runs (161 to 162 atoms): 32 to 739 s each on 8 vCPUs (AMD EPYC).", "relaxations with a learned potential, and not DFT (161 atoms): 7 s on one shared H100.", "rough r²SCAN relaxations of a search, in our DFT code, 15 runs (161 to 162 atoms): 99 to 1,562 s each on 4 vCPUs (AMD EPYC, Intel Xeon).", "r²SCAN relaxation and single point, in our DFT code, 6 runs (161 to 162 atoms): 127 to 725 s each on 8 vCPUs (AMD EPYC, Intel Xeon).", "single points in HSE06, DD-PBE0, HISS, with the search for lower states, in our DFT code, 3 runs (161 atoms): 41 to 98 s each on one H100.", "HSE06 relaxation and single point, in our DFT code, 3 runs (161 atoms): 27 to 45 s each on one H100.", "the molecule O₂ in each method, in our DFT code (2 atoms): 46 s on one H200.", "r²SCAN force constants by finite differences, in our DFT code (162 atoms): 189 s on 8 vCPUs (AMD EPYC).", "single points in HSE06, DD-PBE0, HISS, with the search for lower states, in our DFT code (162 atoms): 574 s on 16 vCPUs (AMD EPYC).", "HSE06 relaxation and single point, in our DFT code (162 atoms): 355 s on 16 vCPUs (AMD EPYC).", "single points in r²SCAN, HSE06, DD-PBE0, HISS, with the search for lower states, in our DFT code (162 atoms): 3,157 s on 32 vCPUs (Intel Xeon).", "single points in HSE06, with the search for lower states, in our DFT code (162 atoms): 38 s on one H100."]}